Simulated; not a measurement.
{"formula": "KNa2Ag3Cl6", "space_group": "C2/m", "property": "effective masses", "method": {"name": "r²SCAN+rVV10 without spin–orbit coupling or phonons, as the bare bands' conductivity masses, averaged over each edge's carriers at 300 K", "program": "The DFT code and BoltzTraP2 26.3.1", "known_error": "In our tests against HSE06 with spin–orbit coupling, r²SCAN's mean masses were 8% off for the electrons of 12 semiconductors and 13% off for the holes of nine, which were mostly too light."}, "notes": ["A carrier's mass is the harmonic mean over directions.", "The distance to the next band is the least at one k-point, among the states within 0.1 eV of the edge.", "Values are capped at 50 mₑ. A heavier mass is only rough, and the interpolation's noise can make it far too light.", "Coordinates of k are in the reciprocal axes of the conventional cell.", "The remaining notes are on the crystal's structure and ground state.", "r²SCAN+rVV10 puts Cu's and Ag's filled d levels too high, so such a compound's gap is typically 1 to 2 eV too narrow, and can close."], "structure": {"cell": {"a": 17.179, "b": 4.028, "c": 7.961, "beta": 101.62}, "sites": [["K", "2a", 0, 0, 0], ["Na", "4i", 0.3309, 0, 0.6605], ["Ag", "2c", 0, 0, 0.5], ["Ag", "4i", 0.3361, 0, 0.1686], ["Cl", "4i", 0.1665, 0, 0.5842], ["Cl", "4i", 0.1761, 0, 0.0902], ["Cl", "4i", 0.4984, 0, 0.2721]], "relaxed_in": "r²SCAN+rVV10", "starting_structure": "a calculated one from the Alexandria database"}, "values": {"electron_mass_mₑ": 0.38, "electron_masses_by_direction_mₑ": {"at 11° from [101]": 0.37, "along b": 0.38, "at 26° from c": 0.4}, "electron_density_of_states_mass_mₑ": 0.38, "effective_density_of_conduction_states_at_300_K_per_cm3": 5.8e+18, "conduction_bottom_at": "Γ", "distance_to_the_next_conduction_band_eV": 1.66, "hole_mass_mₑ": 2.4, "hole_masses_by_direction_mₑ": {"along b": 1.0, "along c": 3.4, "normal to the bc plane": "over 50"}, "hole_density_of_states_mass_mₑ": 3.4, "effective_density_of_valence_states_at_300_K_per_cm3": 1.6e+20, "valence_top_at": "zone-boundary point k = (1, 0, −0.5)", "distance_to_the_next_valence_band_eV": 0.08}, "ground_state": {"method": "r²SCAN+rVV10", "program": "dft", "energy_above_hull_meV_per_atom": 30, "magnetic_order": "none"}, "notes_on_the_results": {"notes": ["Holes, whose edge lies at the zone-boundary point k = (1, 0, −0.5): 1.03 mₑ along b, 3.44 along c and 90 normal to the bc plane, with a harmonic mean of 2.36. Their density-of-states mass, with all bands and valleys, is 3.37 mₑ. At the edge's own wavevector, the next band lies 0.13 eV lower. Among the states within 0.1 eV of the edge, that vertical distance falls to about 0.08 eV."]}, "run_times": {"this_property": ["r²SCAN+rVV10 single point with band energies, 5 runs (12 atoms, 36 k-points): from 9 s (bands at 238 k-points) to 23 s (bands at 320 k-points) on 16 vCPUs (Intel Xeon), summing to 77 s.", "r²SCAN+rVV10 single point with band energies (12 atoms, 36 k-points, bands at 5 k-points): 16 s on 4 vCPUs (Intel Xeon).", "BoltzTraP2, band interpolation and Boltzmann transport (12 atoms, 7 bands, 517 irreducible k-points): 29 s on 4 vCPUs (AMD EPYC).", "Together these used 24 vCPU-minutes."]}}